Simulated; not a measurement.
{"material": "amorphous Hf₂Si₂O₅N₂", "defect": "Se in place of O", "method": "These results are calculated by density functional theory, in the hybrid HSE06 unless a key names another functional. The film is modelled by 6 periodic cells, with no surface, which were chosen from 12 for a low energy, a wide gap and few dangling bonds. First the learned potential PET-MAD-S 1.6 quenched them from the melt at about 70 K/ps, with springs to keep hot anions from pairing. r²SCAN then aged each by keeping whichever of over 100 local disturbances lowered it, and r²SCAN+rVV10 relaxed it to zero stress. Plain r²SCAN then relaxed its atoms once more. Each site is a random O atom of a cell. The film only relaxes about the defect, and isn't melted or annealed with it, so an impurity that was there during growth may be bonded otherwise. Our plane-wave PAW DFT code relaxed each charge at fixed volume and spin, first in r²SCAN (500 eV) from distorted starts and from the neighbouring charges' structures, and then in HSE06 (450 eV) from the best of those, at Γ. Spin–orbit coupling and zero-point motion are left out. Charged cells have Kumagai and Oba's correction, and vertical levels that of Gake et al., both in our own code, with the film's dielectric constants from perturbation theory in r²SCAN, at Γ in one to three of its cells.", "known_error": "In our tests, mostly on vacancies, H and main-group guests in oxides and nitrides, a site's thermodynamic level in HSE06 moved by 0.05 eV in VASP at the same structures (root mean square), by 0.2 in a cell four times as large, and by 0.2 with 60% more starts, which moved a mean of six sites by 0.1. Most hardly moved, and a few by 1 eV or more. Those starts moved HSE06's vertical levels by 0.4 eV, and formation energies in both HSE06 and r²SCAN by 0.2, apart from two sites in Si₃N₄. Where we compared them, HSE06's gaps of such cells lay from about 1.5 eV under measured ones (SiO₂ and AlN) to about 1 over (Nb₂O₅), so whether a level near an edge is in a real film's gap isn't settled.", "check_against_measurements": "We found no measured level of an identified defect in an amorphous nitride. In HSE06, eleven vertical levels in amorphous oxides were 0.9 eV from measured absorption, photoemission and detrapping energies (root mean square), which misses our bar of 0.6, though an absorption also has the attraction that these leave out. The error in a change was 1.2 eV, against 2.1 for predicting none. HSE06's thermodynamic levels in two silicate glasses failed against redox potentials in melts: under 80% of pairs were in order, and changes were worse than predicting none. A melt compensates each charge and these cells don't, and the errors follow the defect's charge, by about 1 eV for each unit.", "definitions": "A level is the Fermi level at which two relaxed charges are equal in energy, whatever barrier lies between them. A vertical level keeps the atoms of its first charge, and has no attraction between electron and hole. Each method's edges are its own highest filled and lowest empty levels of the same cell with nothing added. They can be tail states, and they and the film's own traps can lie on the miscoordinated atoms that a fast quench leaves. U is the level at which a charge gains an electron less that at which it loses one. It is given only at sites where every carrier is on or beside the defect, so its mean needn't be the difference of the mean levels. A carrier counts as spread if under about half of it lies in a sphere of 15 atoms' volume. So small a cell can't hold a shallow, hydrogen-like state. A state with no unpaired electron is spin-restricted. Each method has its own state of each charge, which is the lowest that it found, except that one with a spread carrier has to be 0.7 eV lower to count, and one with a carrier trapped elsewhere 0.5 eV. Charges that weren't tried can be lower, as the film itself can trap further carriers. A bond is any contact within 0.45 Å of the covalent radii's sum that no third atom bridges at over 80°. Formation energies have the Fermi level at the method's own valence edge, and exchange atoms with trigonal Se and O₂ molecules. They leave out what the glass itself gained, where undoing the defect shows a gain. An atom's spin or share is that in its Voronoi cell.", "charges_tried": ["+2", "+1", "0", "−1"], "site": "1 of 6", "place_angstrom": [9.12, 9.87, 2.11], "bonds_of_the_O_that_was_there_in_r2scan": "Hf at 2.01, Hf at 2.05, Hf at 2.09 Å", "the_host_cells_atoms_by_number_of_bonds_in_r2scan": {"Hf": {"5": 2, "6": 12, "7": 4, "8": 2}, "N": {"3": 13, "4": 7}, "O": {"2": 14, "3": 32, "4": 4}, "Si": {"4": 19, "5": 1}}, "structure_before_relaxing_made_from_the_r2scan_host": {"lattice_angstrom": [[10.863, -0.011, -0.057], [-0.015, 11.334, -0.1], [-0.055, -0.101, 10.907]], "positions_angstrom": {"Hf1": [5.56, 5.99, 1.09], "Hf2": [10.49, 3.2, 0.88], "Hf3": [9.52, 10.22, 4.13], "Hf4": [1.74, 9.05, 3.22], "Hf5": [0.62, 1.36, 3.34], "Hf6": [0.44, 8.53, 8.6], "Hf7": [5.23, 2.88, 7.37], "Hf8": [8.93, 10.75, 7.78], "Hf9": [5.59, 2.89, 0.11], "Hf10": [8.07, 7.49, 9.51], "Hf11": [2.62, 6.98, -0.05], "Hf12": [9.38, 11.02, 0.49], "Hf13": [0.85, 6.94, 5.87], "Hf14": [4.26, 0.03, 8.98], "Hf15": [10.67, 5.39, 9.51], "Hf16": [6.47, 11.1, 5.69], "Hf17": [3.27, 2.99, 2.27], "Hf18": [4.59, 8.29, 8.82], "Hf19": [2.56, 3.46, 9.36], "Hf20": [7.2, 9.18, 2.26], "N21": [7.0, 2.75, 9.11], "N22": [5.1, 4.14, 2.03], "N23": [2.23, 5.58, 9.17], "N24": [4.67, 9.85, 10.13], "N25": [9.68, 6.85, 2.06], "N26": [2.04, 5.26, 6.29], "N27": [10.22, 7.36, 10.27], "N28": [6.91, 11.38, 7.78], "N29": [9.02, 3.53, 5.25], "N30": [5.99, 0.71, 10.44], "N31": [1.25, 2.93, 7.61], "N32": [9.37, 4.76, 0.18], "N33": [6.93, 4.03, 6.92], "N34": [4.03, 9.88, 7.51], "N35": [10.29, 5.86, 4.64], "N36": [5.71, 10.43, 1.79], "N37": [9.92, 0.91, 4.51], "N38": [3.99, 7.01, 7.16], "N39": [10.77, 8.49, 4.27], "N40": [1.44, 8.73, 6.78], "O41": [5.97, 8.06, 5.44], "O42": [4.52, 6.98, 10.51], "O43": [7.49, 5.12, 2.25], "O44": [2.63, 1.54, 3.88], "O45": [8.59, 0.45, 9.8], "O46": [7.48, 9.78, 0.13], "O47": [3.98, 4.35, 7.9], "O48": [4.36, 6.35, 4.48], "O49": [6.58, 3.48, 4.19], "O50": [6.21, 7.43, 2.85], "O51": [7.31, 10.29, 3.91], "O52": [8.21, 5.63, 8.79], "O53": [10.8, 1.52, 9.41], "O54": [7.52, 6.92, 0.5], "O55": [7.28, 5.79, 4.95], "O56": [7.12, 2.6, 1.53], "O57": [4.32, 2.18, 9.01], "O58": [5.87, 4.69, 10.51], "O59": [2.36, 0.46, 9.53], "O60": [0.76, 3.68, 10.27], "O61": [2.21, 8.35, 9.6], "O62": [2.5, 11.21, 5.72], "O63": [3.27, 2.7, 5.91], "O64": [0.99, 5.91, 0.66], "O65": [4.84, 1.06, 6.47], "O66": [6.5, 8.06, 8.6], "O67": [8.31, 7.91, 4.08], "O68": [3.19, 10.23, 2.58], "O69": [10.83, 6.69, 7.71], "O70": [9.93, 1.3, 1.49], "O71": [3.46, 3.32, 0.24], "O72": [1.38, 2.49, 1.76], "O73": [0.21, 10.65, 8.16], "O74": [4.37, 1.33, 1.89], "O75": [9.16, 8.94, 8.51], "O76": [7.44, 1.4, 5.53], "O77": [3.6, 6.52, 1.88], "O78": [3.47, 8.83, 5.09], "O79": [0.75, 3.29, 4.92], "O80": [4.76, 11.59, 4.2], "O81": [8.56, 10.22, 5.97], "O82": [10.22, 3.71, 2.81], "O83": [2.68, 4.52, 3.42], "O84": [9.56, 3.7, 8.35], "O85": [0.22, 10.55, 10.66], "O86": [1.2, 8.28, 1.44], "O87": [1.98, 7.05, 3.89], "O88": [0.59, 10.74, 3.11], "O89": [9.6, 1.49, 7.09], "Si90": [9.81, 7.2, 3.74], "Si91": [3.15, 6.04, 3.4], "Si92": [1.84, 3.57, 6.14], "Si93": [4.4, 7.53, 5.61], "Si94": [0.8, 0.15, 9.53], "Si95": [2.78, 9.71, 6.39], "Si96": [9.0, 1.84, 5.51], "Si97": [4.45, 11.24, 2.57], "Si98": [10.89, 7.21, 0.93], "Si99": [6.84, 7.2, 4.36], "Si100": [6.62, 3.7, 2.58], "Si101": [10.59, 2.44, 8.05], "Si102": [8.58, 5.79, 1.21], "Si103": [3.05, 5.69, 7.61], "Si104": [5.96, 10.59, 0.13], "Si105": [7.14, 1.05, 9.25], "Si106": [7.87, 4.06, 8.36], "Si107": [10.3, 4.21, 4.35], "Si108": [3.53, 1.07, 5.26], "Si109": [7.45, 4.24, 5.35], "Se110": [9.12, 9.87, 2.11]}}, "gap_in_hse06_ev": 4.63, "gap_in_r2scan_ev": 3.72, "levels": [{"charges": "+2/+1", "above_valence_edge_in_hse06_ev": 1.32, "below_conduction_edge_in_hse06_ev": 3.31, "above_valence_edge_in_r2scan_ev": 0.51, "notes_on_hse06": ["Here a carrier lies mainly on the film's atoms beyond the defect's first neighbours at charge +1, in a trap that the film has anyway or that the defect made."]}, {"charges": "+1/0", "above_valence_edge_in_hse06_ev": 1.1, "below_conduction_edge_in_hse06_ev": 3.54, "above_valence_edge_in_r2scan_ev": 0.56, "notes_on_hse06": ["Here a carrier lies mainly on the film's atoms beyond the defect's first neighbours at charge +1, in a trap that the film has anyway or that the defect made."]}, {"charges": "0/−1", "above_valence_edge_in_hse06_ev": 4.14, "below_conduction_edge_in_hse06_ev": 0.5, "above_valence_edge_in_r2scan_ev": 3.56, "notes_on_hse06": ["Here the spin changes on the atoms beside the Se, and hardly on the Se itself."]}, {"charges": "+2/0", "above_valence_edge_in_hse06_ev": 1.21, "below_conduction_edge_in_hse06_ev": 3.43, "above_valence_edge_in_r2scan_ev": 0.54}], "vertical_levels": [{"from_charge": "+2", "to_charge": "+1", "above_valence_edge_in_hse06_ev": 3.44, "below_conduction_edge_in_hse06_ev": 1.19}, {"from_charge": "−1", "to_charge": "0", "above_valence_edge_in_hse06_ev": 3.21, "below_conduction_edge_in_hse06_ev": 1.43}], "states_in_hse06": [{"charge": "+2", "unpaired_electrons": 0, "carriers": "on or beside the defect", "lowest_of_the_charges_tried_at_fermi_levels": "below 1.21 eV", "formation_energy_in_r2scan_ev": 3.4, "correction_included_in_hse06_ev": 0.64, "bonds_of_the_added_Se": "N at 1.90, Hf at 2.64, Hf at 2.65 Å", "new_bonds_between_anions": ["N37–Se110 at 1.90 Å"], "other_minima": [{"uncorrected_energy_over_this_in_hse06_ev": 1.16, "unpaired_electrons": 2, "carriers": "some trapped elsewhere in the film"}], "unpaired_electrons_tried_in_either_method": [0, 2], "starts": {"HSE06": 2, "r²SCAN": 21}, "largest_force_ev_per_angstrom": 0.015, "relaxed_positions_of_atoms_that_moved_over_0.15_angstrom": {"Hf2": [10.62, 3.67, 1.01], "Hf3": [11.15, 10.18, 5.16], "Hf4": [2.07, 8.81, 2.96], "Hf5": [0.73, 0.95, 2.55], "Hf6": [0.48, 8.36, 8.75], "Hf8": [9.18, 10.76, 8.03], "Hf9": [5.48, 3.03, -0.05], "Hf11": [2.55, 6.72, -0.01], "Hf12": [8.11, 12.18, 0.92], "Hf14": [4.07, 0.07, 9.44], "Hf15": [10.59, 5.24, 9.24], "Hf16": [6.34, 11.25, 5.8], "Hf18": [4.48, 8.32, 9.06], "Hf19": [2.45, 3.3, 9.34], "Hf20": [7.14, 9.31, 2.72], "N23": [2.07, 5.46, 9.2], "N24": [4.61, 9.83, 10.5], "N27": [10.41, 7.17, 10.2], "N28": [7.19, 11.39, 7.71], "N29": [9.02, 3.4, 5.04], "N32": [9.34, 4.96, 0.06], "N33": [6.89, 3.9, 6.76], "N34": [3.91, 10.05, 7.86], "N35": [10.3, 5.97, 4.76], "N36": [6.04, 10.92, 1.97], "N37": [10.12, 0.72, 4.15], "N38": [3.91, 7.04, 7.38], "N39": [11.01, 8.43, 4.18], "N40": [1.37, 9.01, 6.69], "O41": [6.17, 7.66, 5.8], "O42": [4.43, 6.87, 10.58], "O44": [2.48, 1.55, 3.79], "O45": [8.54, 0.63, 9.97], "O46": [7.57, 9.92, 0.46], "O48": [4.49, 6.29, 4.67], "O49": [6.55, 3.32, 4.07], "O50": [6.28, 7.44, 2.99], "O51": [6.6, 9.87, 4.43], "O52": [8.21, 5.56, 8.57], "O53": [10.63, 1.26, 9.01], "O55": [7.43, 5.61, 4.74], "O59": [2.23, 0.9, 9.67], "O60": [0.57, 3.51, 10.09], "O61": [2.29, 8.17, 9.64], "O64": [1.0, 5.66, 0.96], "O66": [6.41, 8.09, 8.86], "O68": [3.65, 9.92, 2.52], "O70": [9.76, 1.87, 1.45], "O72": [1.4, 2.67, 1.74], "O73": [0.27, 10.32, 9.15], "O74": [4.08, 1.22, 1.72], "O76": [7.65, 1.14, 5.19], "O77": [3.68, 6.53, 2.02], "O78": [3.79, 8.86, 5.42], "O79": [0.71, 3.45, 4.91], "O80": [4.65, 11.81, 4.15], "O81": [9.51, 10.22, 6.21], "O82": [10.13, 4.27, 2.79], "O83": [2.86, 4.49, 3.56], "O84": [9.48, 3.57, 8.16], "O85": [0.66, 11.42, 11.48], "O86": [1.26, 8.09, 1.3], "O87": [2.2, 7.06, 4.02], "O88": [1.28, 10.56, 3.38], "O89": [9.84, 1.44, 6.71], "Si91": [3.33, 5.99, 3.56], "Si93": [4.55, 7.43, 5.86], "Si94": [0.76, 0.33, 10.02], "Si95": [2.92, 9.76, 6.54], "Si96": [9.15, 1.7, 5.22], "Si98": [10.89, 7.0, 0.92], "Si99": [6.94, 7.1, 4.49], "Si101": [10.6, 2.38, 7.83], "Si104": [6.03, 10.56, 0.29], "Si106": [7.83, 3.99, 8.19], "Si108": [3.4, 1.16, 5.16], "Si109": [7.47, 4.08, 5.2], "Se110": [9.31, 10.81, 2.85]}}, {"charge": "+1", "unpaired_electrons": 1, "carriers": "some trapped elsewhere in the film", "formation_energy_in_r2scan_ev": 3.9, "correction_included_in_hse06_ev": 0.19, "bonds_of_the_added_Se": "Hf at 2.54, Hf at 2.62, Hf at 2.82, Hf at 3.21 Å", "atoms_with_most_spin": [{"atom": "N37", "spin": 0.64, "from_the_added_atom_angstrom": 2.8, "bonds": "Si at 1.71, Hf at 2.13, Hf at 2.30 Å"}, {"atom": "Se110", "spin": 0.25}], "unpaired_electrons_tried_in_either_method": [1], "starts": {"HSE06": 1, "r²SCAN": 22}, "largest_force_ev_per_angstrom": 0.036, "relaxed_positions_of_atoms_that_moved_over_0.15_angstrom": {"Hf2": [10.65, 3.66, 1.02], "Hf3": [11.09, 10.22, 5.07], "Hf4": [2.18, 8.83, 2.98], "Hf5": [0.7, 0.92, 2.57], "Hf6": [0.41, 8.42, 8.75], "Hf8": [9.2, 10.86, 7.95], "Hf9": [5.46, 2.95, 0.0], "Hf10": [7.92, 7.69, 9.59], "Hf11": [2.54, 6.75, -0.03], "Hf12": [8.13, 12.16, 0.95], "Hf14": [4.03, 0.08, 9.36], "Hf15": [10.48, 5.33, 9.31], "Hf16": [6.46, 11.31, 5.67], "Hf18": [4.4, 8.33, 9.0], "Hf19": [2.45, 3.35, 9.33], "Hf20": [7.19, 9.23, 2.63], "N23": [2.08, 5.49, 9.2], "N24": [4.47, 9.85, 10.45], "N27": [10.36, 7.26, 10.25], "N28": [7.22, 11.48, 7.64], "N29": [9.06, 3.45, 5.1], "N32": [9.33, 4.9, 0.1], "N34": [3.9, 10.06, 7.79], "N35": [10.32, 5.99, 4.77], "N36": [6.2, 10.86, 1.79], "N37": [10.42, 0.91, 4.31], "N38": [3.82, 7.08, 7.31], "N39": [11.01, 8.43, 4.15], "N40": [1.33, 9.1, 6.64], "O41": [6.12, 7.7, 5.75], "O45": [8.5, 0.55, 9.99], "O46": [7.3, 9.45, 0.04], "O48": [4.46, 6.26, 4.66], "O50": [6.28, 7.39, 2.99], "O51": [6.67, 9.89, 4.32], "O53": [10.59, 1.37, 9.13], "O55": [7.44, 5.63, 4.8], "O59": [2.22, 0.96, 9.64], "O60": [0.57, 3.59, 10.09], "O61": [2.24, 8.18, 9.62], "O64": [0.98, 5.7, 0.94], "O65": [4.91, 1.19, 6.36], "O66": [6.31, 8.02, 8.67], "O68": [3.77, 9.95, 2.47], "O70": [9.75, 1.87, 1.47], "O73": [0.3, 10.42, 9.03], "O74": [4.26, 1.26, 1.66], "O76": [7.81, 1.13, 5.06], "O77": [3.67, 6.53, 2.02], "O78": [3.73, 8.86, 5.33], "O79": [0.74, 3.45, 4.91], "O80": [4.79, 11.83, 4.07], "O81": [9.45, 10.26, 6.14], "O82": [10.18, 4.26, 2.81], "O83": [2.82, 4.48, 3.51], "O84": [9.48, 3.67, 8.19], "O85": [0.69, 11.41, 11.46], "O86": [1.29, 8.12, 1.33], "O87": [2.19, 7.05, 4.01], "O88": [1.37, 10.55, 3.35], "O89": [9.79, 1.49, 6.84], "Si91": [3.31, 5.97, 3.54], "Si93": [4.51, 7.45, 5.81], "Si94": [0.76, 0.38, 10.01], "Si95": [2.9, 9.8, 6.47], "Si96": [9.28, 1.76, 5.25], "Si97": [4.67, 11.3, 2.47], "Si99": [6.94, 7.1, 4.49], "Si107": [10.33, 4.35, 4.39], "Si108": [3.51, 1.18, 5.11], "Si109": [7.5, 4.1, 5.27], "Se110": [9.44, 10.37, 2.32]}}, {"charge": "0", "unpaired_electrons": 0, "lowest_of_the_charges_tried_at_fermi_levels": "above 1.21 eV and below 4.14 eV", "formation_energy_in_r2scan_ev": 4.47, "bonds_of_the_added_Se": "Hf at 2.53, Hf at 2.58, Hf at 2.86 Å", "unpaired_electrons_tried_in_either_method": [0], "starts": {"HSE06": 1, "r²SCAN": 15}, "largest_force_ev_per_angstrom": 0.028, "relaxed_positions_of_atoms_that_moved_over_0.15_angstrom": {"Hf2": [10.64, 3.63, 1.04], "Hf3": [11.04, 10.27, 5.06], "Hf4": [2.16, 8.84, 3.0], "Hf5": [0.56, 0.88, 2.63], "Hf6": [0.4, 8.43, 8.76], "Hf8": [9.16, 10.84, 7.94], "Hf9": [5.43, 2.91, 0.02], "Hf10": [7.88, 7.68, 9.57], "Hf11": [2.53, 6.77, -0.02], "Hf12": [8.12, 12.12, 0.91], "Hf14": [4.03, 0.08, 9.3], "Hf15": [10.49, 5.32, 9.33], "Hf16": [6.49, 11.31, 5.64], "Hf18": [4.4, 8.33, 8.99], "Hf19": [2.45, 3.35, 9.33], "Hf20": [7.24, 9.21, 2.6], "N23": [2.09, 5.5, 9.21], "N24": [4.41, 9.87, 10.42], "N27": [10.37, 7.25, 10.25], "N28": [7.18, 11.45, 7.64], "N29": [9.1, 3.44, 5.13], "N34": [3.91, 10.03, 7.76], "N35": [10.32, 6.0, 4.77], "N36": [6.2, 10.82, 1.77], "N37": [10.47, 0.9, 4.38], "N38": [3.82, 7.09, 7.3], "N39": [11.0, 8.45, 4.14], "N40": [1.32, 9.11, 6.64], "O41": [6.11, 7.71, 5.72], "O43": [7.46, 4.99, 2.17], "O45": [8.49, 0.55, 9.95], "O46": [7.19, 9.39, -0.06], "O48": [4.45, 6.27, 4.65], "O49": [6.59, 3.33, 4.15], "O50": [6.29, 7.37, 2.97], "O51": [6.75, 9.9, 4.29], "O53": [10.6, 1.42, 9.19], "O55": [7.44, 5.62, 4.8], "O56": [7.03, 2.44, 1.55], "O59": [2.22, 0.93, 9.56], "O60": [0.6, 3.62, 10.13], "O61": [2.23, 8.19, 9.6], "O64": [0.98, 5.71, 0.95], "O65": [4.93, 1.21, 6.35], "O66": [6.28, 7.96, 8.61], "O68": [3.76, 9.95, 2.48], "O70": [9.71, 1.85, 1.47], "O73": [0.25, 10.44, 9.02], "O74": [4.3, 1.26, 1.68], "O76": [7.82, 1.17, 5.1], "O78": [3.7, 8.85, 5.3], "O79": [0.78, 3.5, 4.89], "O80": [4.84, 11.78, 4.09], "O81": [9.39, 10.23, 6.13], "O82": [10.16, 4.26, 2.81], "O83": [2.83, 4.48, 3.51], "O84": [9.48, 3.67, 8.21], "O85": [0.73, 11.45, 11.45], "O86": [1.29, 8.12, 1.34], "O87": [2.17, 7.03, 4.0], "O88": [1.35, 10.56, 3.35], "O89": [9.75, 1.46, 6.9], "Si91": [3.3, 5.97, 3.53], "Si93": [4.5, 7.45, 5.79], "Si94": [0.76, 0.38, 10.0], "Si95": [2.88, 9.8, 6.46], "Si96": [9.34, 1.73, 5.26], "Si97": [4.68, 11.29, 2.49], "Si99": [6.94, 7.09, 4.47], "Si104": [5.94, 10.43, 0.09], "Si107": [10.34, 4.36, 4.39], "Si108": [3.56, 1.18, 5.15], "Si109": [7.53, 4.09, 5.27], "Se110": [9.48, 10.17, 1.92]}}, {"charge": "−1", "unpaired_electrons": 1, "carriers": "on or beside the defect", "lowest_of_the_charges_tried_at_fermi_levels": "above 4.14 eV", "formation_energy_in_r2scan_ev": 8.03, "correction_included_in_hse06_ev": 0.02, "bonds_of_the_added_Se": "Hf at 2.55, Hf at 2.58, Hf at 2.72 Å", "atoms_with_most_spin": [{"atom": "Hf12", "spin": 0.37, "from_the_added_atom_angstrom": 2.6, "bonds": "O at 2.04, O at 2.06, O at 2.15, N at 2.34, Se at 2.58, N at 2.59 Å"}, {"atom": "Hf20", "spin": 0.3, "from_the_added_atom_angstrom": 2.6, "bonds": "O at 1.91, N at 2.14, O at 2.19, O at 2.36, Se at 2.55, O at 2.60 Å"}], "other_minima": [{"uncorrected_energy_over_this_in_hse06_ev": -0.3, "unpaired_electrons": 1, "carriers": "some trapped elsewhere in the film"}], "unpaired_electrons_tried_in_either_method": [1], "starts": {"HSE06": 2, "r²SCAN": 17}, "largest_force_ev_per_angstrom": 0.015, "relaxed_positions_of_atoms_that_moved_over_0.15_angstrom": {"Hf2": [10.59, 3.53, 1.04], "Hf3": [11.01, 10.28, 5.06], "Hf4": [2.12, 8.87, 2.99], "Hf5": [0.39, 0.8, 2.53], "Hf6": [0.36, 8.42, 8.74], "Hf8": [9.14, 10.85, 7.95], "Hf9": [5.43, 2.89, 0.05], "Hf10": [7.88, 7.67, 9.57], "Hf11": [2.55, 6.79, -0.03], "Hf12": [8.03, 11.95, 0.95], "Hf14": [4.02, 0.08, 9.26], "Hf15": [10.53, 5.31, 9.39], "Hf16": [6.51, 11.28, 5.61], "Hf18": [4.4, 8.33, 8.97], "Hf19": [2.46, 3.35, 9.34], "Hf20": [7.34, 9.23, 2.52], "N23": [2.09, 5.49, 9.2], "N24": [4.34, 9.86, 10.4], "N28": [7.16, 11.45, 7.62], "N29": [9.09, 3.46, 5.09], "N30": [5.97, 0.59, 10.34], "N34": [3.93, 10.02, 7.72], "N35": [10.33, 6.0, 4.76], "N36": [6.14, 10.82, 1.76], "N37": [10.4, 0.87, 4.34], "N38": [3.82, 7.1, 7.28], "N39": [10.98, 8.46, 4.13], "N40": [1.31, 9.12, 6.62], "O41": [6.08, 7.76, 5.65], "O43": [7.47, 4.97, 2.17], "O44": [2.83, 1.65, 3.85], "O45": [8.45, 0.47, 9.94], "O46": [7.13, 9.38, -0.07], "O48": [4.42, 6.27, 4.63], "O51": [6.92, 9.95, 4.24], "O53": [10.55, 1.41, 9.16], "O55": [7.39, 5.64, 4.8], "O56": [7.0, 2.43, 1.54], "O59": [2.21, 0.95, 9.46], "O60": [0.61, 3.57, 10.16], "O61": [2.21, 8.18, 9.58], "O62": [2.63, 11.3, 5.73], "O64": [0.95, 5.73, 0.83], "O65": [4.96, 1.22, 6.35], "O66": [6.28, 7.96, 8.59], "O68": [3.71, 9.95, 2.47], "O70": [9.62, 1.83, 1.52], "O72": [1.3, 2.51, 1.89], "O73": [0.26, 10.45, 8.95], "O74": [4.28, 1.26, 1.71], "O76": [7.79, 1.21, 5.11], "O78": [3.67, 8.85, 5.27], "O79": [0.78, 3.49, 4.92], "O81": [9.38, 10.24, 6.14], "O82": [10.22, 4.27, 2.79], "O84": [9.48, 3.7, 8.22], "O85": [0.78, 11.47, 11.37], "O86": [1.3, 8.11, 1.32], "O87": [2.16, 7.05, 3.98], "O88": [1.34, 10.6, 3.37], "O89": [9.74, 1.49, 6.87], "Si91": [3.27, 5.98, 3.5], "Si93": [4.48, 7.47, 5.76], "Si94": [0.76, 0.39, 9.93], "Si96": [9.31, 1.74, 5.23], "Si97": [4.66, 11.27, 2.5], "Si104": [5.87, 10.42, 0.1], "Si107": [10.36, 4.36, 4.38], "Si108": [3.61, 1.19, 5.2], "Si109": [7.52, 4.1, 5.26], "Se110": [9.6, 10.05, 1.69]}}]}